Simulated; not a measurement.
{"formula": "Hf2Pd2AlBi", "space_group": "I-42d", "property": "Seebeck coefficient against doping and temperature", "of": {"carriers": "holes"}, "method": {"name": "Boltzmann equation at a constant relaxation time, on r²SCAN's bands with spin–orbit coupling", "program": "The DFT code and BoltzTraP2 26.3.1", "known_error": "In our tests on 18 doped crystals with gaps under 1 eV in r²SCAN, it missed 76 measured coefficients by 24 μV/K in the median, and nine in ten by under 100."}, "notes": ["BoltzTraP2 interpolated the bands from 217 k-points that symmetry leaves distinct, and misses further points near the edges by about 4 meV.", "In an intermetallic compound of a transition metal, HSE06 can make the gap far too wide.", "The undoped values hang on the gap, and the coefficient above all on the assumption that electrons and holes have the same relaxation time. At 300 K they hold only for a perfect crystal, since a real one's defects can outnumber so few carriers.", "Each mass is that of one parabolic band with as many holes and the same conductivity or Seebeck coefficient. Those are of the holes alone, and count the undoped crystal's own among them.", "The values without an axis are for grains of all orientations side by side.", "While one sign of carrier conducts, the coefficient depends on how the relaxation time changes with energy, and not on its length. The second set of values has scattering in proportion to the density of states, which in doped crystals missed measurements by more, nearly always falling short, and sometimes had the wrong sign.", "The highest power factor is sought among the dopings of 10¹⁷ to 10²¹ per cm³ that give the coefficient the carriers' own sign, and leave the Fermi level within 0.5 eV of the gap.", "Doping only moves the Fermi level in the static crystal's bands, which is crude at 10²¹ per cm³. Phonon drag and polarons are left out, and whether the crystal can be so doped or so heated isn't calculated.", "The remaining notes are on the crystal's structure and ground state.", "Without spin–orbit coupling, the gap in r²SCAN of a compound of Pb, Bi or Po can be far wider than the real one, as it is in PbTe and Bi₂Te₃."], "caution": "Some of these results are doubtful; see the notes after them.", "values": {"net_doping_per_cm3": [1e+18, 1e+19, 1e+20, 1e+21], "seebeck_coefficient_microvolt_per_K": {"300 K": [622, 424, 231, 72], "600 K": [51, 452, 307, 125], "900 K": [-82, 29, 314, 159]}, "seebeck_coefficient_with_scattering_by_density_of_states_microvolt_per_K": {"300 K": [582, 386, 196, 43], "600 K": [-298, 247, 262, 79], "900 K": [-226, -188, 190, 109]}, "seebeck_coefficient_by_axis_microvolt_per_K": {"a": {"300 K": [623, 425, 232, 72], "600 K": [14, 447, 308, 126], "900 K": [-101, 8, 312, 161]}, "c": {"300 K": [621, 423, 229, 71], "600 K": [151, 465, 305, 122], "900 K": [-32, 82, 318, 156]}}, "conductivity_over_relaxation_time_1e18_per_ohm_m_s": {"300 K": [0.029, 0.29, 2.8, 27], "600 K": [0.11, 0.28, 2.6, 24], "900 K": [0.95, 0.92, 2.4, 20]}, "conductivity_over_relaxation_time_by_axis_1e18_per_ohm_m_s": {"a": {"300 K": [0.029, 0.29, 2.9, 27], "600 K": [0.12, 0.29, 2.7, 25], "900 K": [1.0, 0.99, 2.5, 21]}, "c": {"300 K": [0.028, 0.28, 2.8, 26], "600 K": [0.092, 0.27, 2.5, 23], "900 K": [0.77, 0.78, 2.3, 19]}}, "undoped_seebeck_coefficient_microvolt_per_K": {"300 K": -174, "600 K": -103, "900 K": -94}, "undoped_seebeck_coefficient_with_scattering_by_density_of_states_microvolt_per_K": {"300 K": -702, "600 K": -341, "900 K": -229}, "undoped_seebeck_coefficient_by_axis_microvolt_per_K": {"a": {"300 K": -269, "600 K": -135, "900 K": -112}, "c": {"300 K": 171, "600 K": -10, "900 K": -45}}, "undoped_conductivity_over_relaxation_time_1e18_per_ohm_m_s": {"300 K": 0.00048, "600 K": 0.12, "900 K": 0.96}, "undoped_conductivity_over_relaxation_time_by_axis_1e18_per_ohm_m_s": {"a": {"300 K": 0.00056, "600 K": 0.13, "900 K": 1.0}, "c": {"300 K": 0.00031, "600 K": 0.089, "900 K": 0.78}}, "undoped_carriers_of_each_sign_per_cm3": {"300 K": 6000000000000000.0, "600 K": 1.6e+18, "900 K": 1.5e+19}, "fermi_level_below_the_valence_band_top_eV": {"300 K": [-0.13, -0.07, 0.0, 0.12], "600 K": [-0.26, -0.18, -0.06, 0.1], "900 K": [-0.29, -0.27, -0.14, 0.07]}, "conductivity_mass_in_electron_masses": {"300 K": [0.98, 0.98, 0.99, 1.1], "600 K": [1.1, 1.1, 1.1, 1.2], "900 K": [1.2, 1.2, 1.2, 1.4]}, "seebeck_mass_in_electron_masses": {"300 K": [2.7, 2.7, 2.7, 2.5], "600 K": [2.5, 2.5, 2.5, 2.4], "900 K": [2.4, 2.4, 2.4, 2.2]}, "highest_power_factor_over_relaxation_time_1e10_W_per_m_K2_s": {"300 K": 18, "600 K": 40, "900 K": 52}, "doping_at_that_power_factor_per_cm3": {"300 K": 3e+20, "600 K": 6e+20, "900 K": 8e+20}, "seebeck_coefficient_at_that_power_factor_microvolt_per_K": {"300 K": 145, "600 K": 161, "900 K": 174}, "gap_of_these_bands_eV": 0.46}, "structure": {"cell": {"a": 6.312, "c": 12.596}, "sites": [["Hf", "8c", 0, 0, 0.2441], ["Pd", "8d", 0.2341, 0.25, 0.125], ["Al", "4a", 0, 0, 0], ["Bi", "4b", 0, 0, 0.5]], "relaxed_in": "r²SCAN", "starting_structure": "a calculated one from the Open Quantum Materials Database"}, "ground_state": {"method": "r²SCAN", "program": "dft", "energy_above_hull_meV_per_atom": 16, "magnetic_order": "none"}, "notes_on_the_results": {"notes": ["The undoped crystal's own electrons and holes change the coefficient by 10 μV/K or more up to 10¹⁹ per cm³ at 600 K and up to 10²⁰ at 900 K, and the second set's often at heavier doping and lower temperature too. Those values, of which some even have their sign reversed, hang on the gap, and on giving electrons and holes the same relaxation time. HSE06 gives these bands a gap of 0.56 eV.", "The bands have a gap of 0.46 eV, against a gap of 0.47 eV without spin–orbit coupling.", "Within 0.3 eV of their top, the valence bands have maxima at Γ (one valley, shared by 3 bands)."]}, "run_times": {"this_property": ["r²SCAN+SOC single point with band energies, 4 runs (12 atoms, 75 k-points): from 36 s (bands at 12 k-points) to 2.0 min (bands at 127 k-points) on 16 vCPUs, summing to 4.1 min.", "BoltzTraP2, band interpolation and Boltzmann transport (12 atoms, 24 bands, 217 irreducible k-points): 17 s on 4 vCPUs (AMD EPYC).", "BoltzTraP2, band interpolation and search for valleys (12 atoms, 24 bands, 217 irreducible k-points): 15 s on 4 vCPUs (AMD EPYC).", "Together these used 68 vCPU-minutes."]}}